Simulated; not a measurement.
{"formula": "Ba6AuIn2N", "space_group": "P2_1/c", "property": "orbital make-up of the electronic states", "method": {"name": "r²SCAN, with Löwdin's projections of the states", "program": "our DFT code", "known_error": "In our tests on 61 crystals, our DFT code and VASP agreed within 0.05 eV on a centre and 1 point on a share nine times in ten, but another choice of orbitals often changes a share by 10 to 60% of itself, and typically moves a centre by 0.1 eV, or by 0.3 for an early metal's d and 0.7 for a metal's p."}, "notes": ["Our DFT code projects the states on free atoms' orbitals, made orthogonal by Löwdin's method, and our own script averages over energy, so counts and shares are approximate.", "A shell's centre is the mean energy of the middle 80% of its filled states, over all its element's atoms, and its marks are the means around their 10% and 90% points. Its count includes its share of the bonds, so a formally empty shell has one too.", "What a shell has below the lowest energy that is counted, as in the 2s bands of N, O and F, is left out, so its count can be short.", "Energies are from the Fermi level, and states are counted down to −12 eV, or −17 for Ba 5p and In 5s. A shell may have gaps between its marks, so its centre is a mean and needn't be a level. Weight in a distant band can pull a mark far out, and the centre too.", "Densities of states are of both spins, and are converged to about 5%, except beside narrow peaks and in dips. Those at the Fermi level are averaged over about 0.1 eV, so beside a steep edge they take in its tail.", "The rest of the states lies in shells that aren't named, such as most elements' outer s, or in no orbital, as between the atoms. Most metals' empty p shells aren't projected on, so their neighbours' counts and shares take in part of that weight.", "The empty d shell of Ba is projected on for the shares, and not for the counts.", "The d shell of Ba is wide enough to take in part of the neighbours' states, so its weight at the Fermi level can be too high.", "These states are calculated without spin–orbit coupling, which would split Au 5d, Ba 5p and In 5p.", "The remaining notes are on the crystal's structure and ground state.", "r²SCAN can give a metal moments that are too large, or that the real one lacks, and can choose the wrong order."], "values": {"filled_shells": {"Ba 5p": {"electrons_per_atom": 6.0, "centre_eV": -14.16, "lower_mark_eV": -14.6, "upper_mark_eV": -13.7}, "Au 5d": {"electrons_per_atom": 9.9, "centre_eV": -4.97, "lower_mark_eV": -5.0, "upper_mark_eV": -4.9}, "In 5s": {"electrons_per_atom": 1.7, "centre_eV": -4.82, "lower_mark_eV": -5.3, "upper_mark_eV": -4.1}, "In 5p": {"electrons_per_atom": 3.1, "centre_eV": -0.66, "lower_mark_eV": -1.3, "upper_mark_eV": -0.2}, "N 2p": {"electrons_per_atom": 4.8, "centre_eV": -1.94, "lower_mark_eV": -2.1, "upper_mark_eV": -1.5}}, "states_at_the_fermi_level_per_eV_per_atom": 0.42, "mean_states_per_eV_per_atom_in_ranges_from_the_fermi_level": {"−1.5 to 0 eV": 0.66, "−0.3 to 0 eV": 0.49, "0 to 0.3 eV": 0.59, "0 to 1.5 eV": 0.89}, "shares_at_the_fermi_level_percent": {"Ba 5d": 48, "In 5p": 40, "N 2p": 1, "In 5s": 1, "the rest": 9}, "states_at_the_fermi_level_per_eV_per_atom_of_its_element": {"Ba 5d": 0.34, "Au 5d": 0.015, "In 5s": 0.015, "In 5p": 0.85, "N 2p": 0.058}}, "structure": {"cell": {"a": 8.153, "b": 8.404, "c": 14.21, "beta": 124.68}, "sites": [["Ba", "4e", 0.179, 0.1809, 0.4564], ["Ba", "4e", 0.2834, 0.7228, 0.4606], ["Ba", "4e", 0.3526, 0.0136, 0.2721], ["Au", "2a", 0, 0, 0], ["In", "4e", 0.2331, 0.0597, 0.7514], ["N", "2d", 0.5, 0, 0.5]], "relaxed_in": "r²SCAN", "starting_structure": "a calculated one from the Alexandria database"}, "ground_state": {"method": "r²SCAN", "program": "our DFT code", "energy_above_hull_meV_per_atom": 33, "magnetic_order": "ferromagnetic"}, "notes_on_the_results": {"notes": ["Within 1.5 eV of the Fermi level the density of states, per eV and atom and averaged over about 0.1 eV, is highest (1.32) at +1.05 eV. Within 1.5 eV of the Fermi level it is lowest (0.21) at the lower end of that range."]}, "run_times": {"this_property": ["Our DFT code, r²SCAN single point with density of states, 2 runs (20 atoms, 75 k-points, 384-point k-mesh for the density of states, spin-polarised): 8.2 to 9.6 min each on 16 vCPUs.", "Of these, the runs added for the analysis of the shells (methods run: r²SCAN) used 2.2 vCPU-hours.", "Of these, the runs added for the analysis of the Fermi level (methods run: r²SCAN) used 2.6 vCPU-hours.", "A calculation may also rest on runs that weren't added for it."]}}